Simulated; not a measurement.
{"formula": "Zr2NiRuSb2", "space_group": "I-42d", "property": "second-order optical susceptibility", "method": {"name": "r²SCAN perturbation theory to third order, for the electrons at low frequency with the ions held", "program": "Our DFT code, with our own scripts for the figures over directions", "known_error": "In our tests on CdTe, ZnGeP₂, GaAs and ZnO, whose gaps in r²SCAN are under 1.5 eV, the largest entries were 1.2, 1.2, 1.35 and 3.2 times those measured with infrared light (ZnO's by Zu et al., arXiv:2304.14532), and a smaller entry was far rougher."}, "notes": ["The response has local fields but no excitons, and keeps r²SCAN's own gap, which is about 0.7 eV on its k-mesh, though a mesh can miss the band edges.", "d is half of χ⁽²⁾, in Voigt's notation with x, y and z along a, b and c. Symmetry, and Kleinman's at low frequency, gives the entries that aren't listed, and all change sign in the inverted crystal.", "A powder's d is Kurtz and Perry's root mean square over orientations, which ignores phase matching. The largest d is a size, without its sign.", "A direction in square brackets is a lattice vector's.", "The values leave out spin–orbit coupling."], "caution": "The crystal's structure or ground state is in some doubt; see the notes after the results.", "structure": {"cell": {"a": 6.215, "c": 12.415}, "sites": [["Zr", "8d", 0.2473, 0.25, 0.125], ["Ni", "4a", 0, 0, 0], ["Ru", "4b", 0, 0, 0.5], ["Sb", "8d", 0.7535, 0.25, 0.125]], "relaxed_in": "r²SCAN", "starting_structure": "a calculated one from the Open Quantum Materials Database"}, "values": {"powder_d_pm_per_V": 34.9, "largest_d_with_pump_and_harmonic_polarised_alike_pm_per_V": 47.7, "light_polarised_for_that_d": "along [221]", "d_pm_per_V": {"d14": 41.3}, "refractive_indices_for_light_polarised": {"across c": 4.178, "along c": 4.184}, "miller_ratio_pm_per_V": 0.008}, "ground_state": {"method": "r²SCAN", "program": "our DFT code", "energy_above_hull_meV_per_atom": 0, "magnetic_order": "none"}, "repeats": [{"of": "the static χ⁽²⁾", "report": ["Static χ⁽²⁾: not repeated. The semilocal gap is under 1.8 eV, which is too narrow for the k-points that we allow in ABINIT."]}], "notes_on_the_results": {"notes": ["Miller's ratio is the powder's d over the cube of the mean linear susceptibility. The run bounds its own numerical error at 0.39 pm/V in an entry of d.", "The remaining notes are on the crystal's structure and ground state.", "Without spin–orbit coupling, a narrow gap in r²SCAN of a compound of Sb, Te, Hg or Tl can be too wide as well as too narrow."]}, "run_times": {"this_property": ["Our DFT code, r²SCAN DFPT Raman tensors and χ⁽²⁾ with their ground state (12 atoms, 4×4×4 k-mesh, 6×6×6 k-mesh for the density and further k-points of its own for the field's response): 2.6 min on 16 vCPUs (Intel Xeon)."]}}